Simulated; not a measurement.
{"formula": "SrCa3Sn12", "space_group": "P4/mmm", "property": "orbital make-up of the electronic states", "method": {"name": "r²SCAN, with Löwdin's projections of the states", "program": "our DFT code", "known_error": "In our tests on 61 crystals, our DFT code and VASP agreed within 0.05 eV on a centre and 1 point on a share nine times in ten, but another choice of orbitals often changes a share by 10 to 60% of itself, and typically moves a centre by 0.1 eV, or by 0.3 for an early metal's d and 0.7 for a metal's p."}, "notes": ["Our DFT code projects the states on free atoms' orbitals, made orthogonal by Löwdin's method, and our own script averages over energy, so counts and shares are approximate.", "A shell's centre is the mean energy of the middle 80% of its filled states, over all its element's atoms, and its marks are the means around their 10% and 90% points. Its count includes its share of the bonds, so a formally empty shell has one too.", "Energies are from the Fermi level, and states are counted down to −17 eV. A shell may have gaps between its marks, so its centre is a mean and needn't be a level. Weight in a distant band can pull a mark far out, and the centre too.", "Densities of states are of both spins, and are converged to about 5%, except beside narrow peaks and in dips. Those at the Fermi level are averaged over about 0.1 eV, so beside a steep edge they take in its tail.", "The rest of the states lies in shells that aren't named, such as most elements' outer s, or in no orbital, as between the atoms. Most metals' empty p shells aren't projected on, so their neighbours' counts and shares take in part of that weight.", "The empty d shells of Sr and Ca are projected on for the shares, and not for the counts.", "The d shells of Sr and Ca are wide enough to take in part of the neighbours' states, so their weight at the Fermi level can be too high.", "These states are calculated without spin–orbit coupling, which would split Sn 5p.", "The remaining notes are on the crystal's structure and ground state.", "r²SCAN puts grey tin, the reference for Sn, about 0.1 eV per atom too far below white tin, the metal (against the real difference in Mehl et al., arXiv:2010.07168). So a metal's formation energy can be about 0.1 eV too high for each Sn atom, as our fit to measured intermetallics also finds, with a wide scatter. That changes its energy above the hull only where elemental Sn is a competing phase."], "values": {"filled_shells": {"Sn 5s": {"electrons_per_atom": 1.7, "centre_eV": -6.87, "lower_mark_eV": -9.6, "upper_mark_eV": -2.2}, "Sn 5p": {"electrons_per_atom": 2.7, "centre_eV": -2.78, "lower_mark_eV": -7.4, "upper_mark_eV": -0.7}}, "states_at_the_fermi_level_per_eV_per_atom": 0.25, "mean_states_per_eV_per_atom_in_ranges_from_the_fermi_level": {"−1.5 to 0 eV": 0.48, "−0.3 to 0 eV": 0.28, "0 to 0.3 eV": 0.33, "0 to 1.5 eV": 0.48}, "shares_at_the_fermi_level_percent": {"Sn 5p": 68, "Ca 3d": 14, "Sn 5s": 9, "Sr 4d": 5, "the rest": 4}, "states_at_the_fermi_level_per_eV_per_atom_of_its_element": {"Sr 4d": 0.21, "Ca 3d": 0.19, "Sn 5s": 0.029, "Sn 5p": 0.23}}, "structure": {"cell": {"a": 4.766, "c": 19.052}, "sites": [["Sr", "1a", 0, 0, 0], ["Ca", "1b", 0, 0, 0.5], ["Ca", "2g", 0, 0, 0.2525], ["Sn", "1c", 0.5, 0.5, 0], ["Sn", "1d", 0.5, 0.5, 0.5], ["Sn", "2h", 0.5, 0.5, 0.2526], ["Sn", "4i", 0, 0.5, 0.1294], ["Sn", "4i", 0, 0.5, 0.3763]], "relaxed_in": "r²SCAN", "starting_structure": "a calculated one from the Alexandria database"}, "ground_state": {"method": "r²SCAN", "program": "our DFT code", "energy_above_hull_meV_per_atom": 61, "magnetic_order": "none"}, "notes_on_the_results": {"notes": ["Within 1.5 eV of the Fermi level the density of states, per eV and atom and averaged over about 0.1 eV, is highest (0.64) at +0.55 eV. Within 1.5 eV of the Fermi level it is lowest (0.24) at −0.05 eV."]}, "run_times": {"this_property": ["Our DFT code, r²SCAN single point with density of states, 2 runs (16 atoms, 192 k-points, 784-point k-mesh for the density of states): 32 to 40 s each on 16 vCPUs (AMD EPYC).", "Of these, the runs added for the analysis of the shells (methods run: r²SCAN) used 8.5 vCPU-minutes.", "Of these, the runs added for the analysis of the Fermi level (methods run: r²SCAN) used 11 vCPU-minutes.", "A calculation may also rest on runs that weren't added for it."]}}